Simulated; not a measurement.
{"formula": "SrCa7Mn6Al2O20", "space_group": "P1", "property": "band gap", "method": {"name": "HSE06, without phonons or spin–orbit coupling", "program": "dft", "known_error": "In our tests on 44 magnetic insulators of 3d metals, HSE06 missed the measured gap, mostly an edge of absorption, by 0.7 eV on average, and was usually too wide."}, "notes": ["The least direct gap is taken within one spin.", "Coordinates of k are in the reciprocal axes of the conventional cell.", "The remaining notes are on the crystal's structure and ground state.", "r²SCAN+U can choose the wrong magnetic order, or give one to a crystal that really has none."], "caution": "The crystal's structure or ground state is in some doubt; see the notes after the results.", "values": {"band_gap_eV": 1.95, "gap_type": "indirect", "valence_top_at": "zone-boundary point k = (0.5, −0.5, 0.5)", "conduction_bottom_at": "Γ", "least_direct_gap_eV": 2.22, "least_direct_gap_at": "Γ", "sizes_of_the_largest_moments_within_atomic_spheres_μB": {"Mn": 3.28}}, "structure": {"cell": {"a": 7.543, "b": 7.628, "c": 7.578, "alpha": 90.18, "beta": 89.87, "gamma": 90.08}, "sites": [["Sr", "1a", 0.0006, -0.0043, -0.0044], ["Ca", "1a", -0.0006, 0.5312, 0.4675], ["Ca", "1a", 0.0001, 0.9868, 0.4767], ["Ca", "1a", 0.4981, 0.5098, 0.932], ["Ca", "1a", 0.4998, 0.9982, 0.4836], ["Ca", "1a", 0.5008, 0.526, 0.4659], ["Ca", "1a", 0.5015, 0.0193, 0.9687], ["Ca", "1a", 0.9991, 0.5222, 0.0219], ["Mn", "1a", 0.2543, 0.754, 0.7161], ["Mn", "1a", 0.2573, 0.755, 0.2243], ["Mn", "1a", 0.266, 0.2525, 0.2313], ["Mn", "1a", 0.7457, 0.7539, 0.7167], ["Mn", "1a", 0.7351, 0.2529, 0.2324], ["Mn", "1a", 0.7437, 0.755, 0.2251], ["Al", "1a", 0.2229, 0.2711, 0.7586], ["Al", "1a", 0.7775, 0.2724, 0.7595], ["O", "1a", 0.0002, 0.7703, 0.2552], ["O", "1a", 0.0002, 0.233, 0.2657], ["O", "1a", 0.2326, 0.7355, 0.9701], ["O", "1a", 0.2487, 0.0684, 0.6576], ["O", "1a", 0.2912, 0.4695, 0.6711], ["O", "1a", 0.2891, 0.0017, 0.2083], ["O", "1a", 0.2962, 0.7649, 0.4656], ["O", "1a", 0.3155, 0.2619, 0.9689], ["O", "1a", 0.2466, 0.5015, 0.242], ["O", "1a", 0.5001, 0.7844, 0.7571], ["O", "1a", 0.5004, 0.261, 0.3308], ["O", "1a", 0.7046, 0.7675, 0.4659], ["O", "1a", 0.7497, 0.0686, 0.6611], ["O", "1a", 0.712, 0.4699, 0.6685], ["O", "1a", 0.759, 0.5018, 0.2469], ["O", "1a", 0.6847, 0.2674, 0.9704], ["O", "1a", 0.7663, 0.7334, 0.9709], ["O", "1a", 0.7102, 0.0018, 0.2042], ["O", "1a", 1, 0.7526, 0.6866], ["O", "1a", 1.0004, 0.2998, 0.807]], "relaxed_in": "r²SCAN+U (U = 1.7 eV on Mn)", "starting_structure": "a calculated one from the Materials Project"}, "ground_state": {"method": "r²SCAN+U", "program": "dft", "energy_above_hull_meV_per_atom": 77, "band_gap_eV": 0.65, "magnetic_order": "ferrimagnetic"}, "notes_on_the_results": {"notes": ["Both edges belong to the majority spin.", "The remaining notes are on the crystal's structure and ground state.", "The crystal's relaxation moved far from the starting structure.", "The crystal's structure is within 0.1 Å of space group Pm."]}, "run_times": {"this_property": ["HSE06 single point (36 atoms, 16 k-points, spin-polarised): 2.0 min on 16 vCPUs (Intel Xeon)."]}}